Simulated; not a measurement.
{"step": "MoCl4* + B* → MoCl3* + BCl*", "covered_by": "B*, 26 in the cell, or 23.2 a nm²", "face": "Mo(110)", "about": "Part of a network of reactions for the thermal atomic layer deposition of Mo on itself. The slab was cut from the crystal at rev-vdW-DF2's lattice (a = 3.149 Å), and is 6.7 Å thick, with its lowest 50% of atoms held. In rev-vdW-DF2's tests of this slab with Cl, CO and an adatom, a finer k-mesh than the energies' moved an energy of adsorption by up to 0.03 eV (1.5%), a wider cell (where the site was the same) by 0.02 eV (0.8%), and more held layers by 0.02 eV (0.9%), where the percentages are of those energies' mean size. ", "method": "Plane-wave PAW DFT in our DFT code. rev-vdW-DF2 made the structures and vibrations, from starts that learned potentials proposed, and r²SCAN+rVV10, optB88-vdW and RPBE are single points on those structures. optB88-vdW is close kin to rev-vdW-DF2, so their agreement shows little. RPBE has no dispersion, so it binds large fragments too weakly, to the slab and to each other. A star marks what is adsorbed. Energies are electronic, with no zero-point energy unless they say so. PET-MAD ran with D3 dispersion. The slab is Mo64, with its lowest 32 atoms held, in a cell of 1.12 nm² by 25 Å, with a dipole correction. Its k-mesh is 2×2 shifted for structures and 3×3 for energies, which are extrapolated from a Gaussian smearing of 0.2 eV. Each energy had a search for lower electronic states. rev-vdW-DF2's also tested for a magnet, and the other methods have spin only where it found one. In a bond or a structure the slab's atoms are marked (s) and the layer's (l), and z is from the slab's highest atom under the layer alone. Atoms count as bonded within 1.22 times the sum of their covalent radii plus 0.1 Å, and hollows of different stacking aren't told apart. Wavenumbers are with the slab held still, so by the reduced mass the stretch of a bond to one of its atoms is too low, by up to about half where that atom is much the lighter. The layer is held still too, so the stretch of a heavy atom's bond to one of its light atoms can be several times too low. The layer serves as the surface. Its atoms stay near their places in the lowest arrangement found in which all touch the slab, and none of the slab's moves by over about 1.8 Å. Each energy is taken against that layer alone. Whatever the equation names is added to the whole layer. Whether such a layer would form, or last at a process's temperature, isn't tested here. Each reactant and product is at its lowest found, in a cell of its own with the whole layer.", "the_layer_alone_in_rev-vdW-DF2": {"copies_by_their_bonds": {"B to 3 Mo": 22, "B to 4 Mo": 4}, "contacts_of_bonding_length_between_copies": {"B–B": 40}}, "search": "The learned potential PET-MAD began 18 scans and 40 guesses with the bonds half made, and refined the lowest. DFT tried 1 of its lowest paths, and a lower one may exist. Moves between sites are taken to be faster than the step.", "known_errors": ["Against 15 barriers of small molecules on Ru, Rh, Ir and NiAl, derived from measurements (three are those of functionals that match molecular beams, one of them RPBE), the mean absolute error was 0.41 eV (46% of the mean size) in rev-vdW-DF2, 0.50 (55%) in r²SCAN+rVV10, 0.35 (39%) in optB88-vdW and 0.16 (18%) in RPBE. On average rev-vdW-DF2 put the 7 from the gas 0.56 eV (77%) too low, the 5 splittings on the surface 0.29 eV (31%) too low and the 3 recombinations 0.28 eV (22%) too high. In rev-vdW-DF2, 29 differences between them of over 0.2 eV (0.87 on average) were 58% off, and 86% had the right sign. So rev-vdW-DF2 missed our pass mark (0.2 eV and 25%, with differences under 50% off and 85% right in sign). RPBE met it. Trends between faces are barely tested. No measured case had a halogen, a precursor or a large ligand, or was on Mo or a silicide.", "In all 26 whole reactions that were checked against tabulated enthalpies (of metal halides, carbonyls and RuO₄), all four methods put the way from the gaseous precursor to the film too far uphill, by a mean 1.6 to 1.9 eV a molecule (47% to 57% of the mean size). Their spread doesn't show this error, and how it's shared among the steps is unknown.", "That check is of clean faces. Among spectators only two values were checked, water's binding among O on Ru and CO's barrier to burning among O on Rh (with 0.44 of a layer, against the measured 0.5), and the mean absolute error was 0.18 eV (20% of the mean size) in rev-vdW-DF2, 0.33 (37%) in r²SCAN+rVV10, 0.18 (21%) in optB88-vdW and 0.27 (30%) in RPBE. These are too few for a pass.", "A lower arrangement may exist. A fragment that is no step's reactant has seldom had such a start.", "Of 161 random states and tops on covered faces, a search twice as long from another seed found one lower by over 0.1 eV for 29 (18%), by 1.12 eV at most, and only a higher one for 25. It found one for 1 of the 2 that had none.", "In 14 random cases with no spin in the narrower cells, VASP's r²SCAN+rVV10 gave the saddles' heights over their two ends within 0.008 eV of this program's on average (1.0% of their mean size), and 0.04 eV at worst."], "outcome": "The top is a saddle that was converged on DFT's forces, with a negative curvature along its mode. DFT relaxations from its two sides gave the structures before and after it. Those could stop at 0.05 eV/Å, so either may be a shelf and no true minimum.", "top_above_the_reactants_eV": {"covered": {"rev-vdW-DF2": 0.97, "r²SCAN+rVV10": 1.23, "optB88-vdW": 0.92, "RPBE": 0.99, "range": "0.31 eV, 30% of their mean size (0.31 eV without RPBE)"}, "clean": {"rev-vdW-DF2": 0.99, "r²SCAN+rVV10": 1.1, "optB88-vdW": 1.01, "RPBE": 0.92}}, "rise_of_the_top_from_the_clean_face_eV": {"rev-vdW-DF2": 0.97, "r²SCAN+rVV10": 1.48, "optB88-vdW": 1.16, "RPBE": 0.66, "range": "0.82 eV, 77% of their mean size (0.51 eV without RPBE)", "signs": "agree"}, "rates": {"about": "By transition-state theory, at kT/h over the highest in free energy of the top and the two sides, with no tunnelling, diffusion or count of equivalent paths. Where two fragments meet, a constant is per site, and is to be multiplied by both coverages. The adsorbate's atoms vibrate harmonically on a rigid slab, with imaginary modes and those under 50 cm⁻¹ raised to that, which understates the entropy of what is loosely bound. They leave out the layer's own vibrations and the entropy of its arrangements. The products apart have no energy here, so no rise to them is counted.", "°C": [200, 300, 400], "forward": {"rev-vdW-DF2_zero_point_change_to_the_top_eV": -0.05, "rev-vdW-DF2_prefactor_over_the_top_at_300_°C_per_s": "1.1e+13", "log10_rate_constant_per_s": {"rev-vdW-DF2": [3.1, 4.9, 6.2], "r²SCAN+rVV10": [0.4, 2.6, 4.2], "optB88-vdW": [3.7, 5.4, 6.6], "RPBE": [3.0, 4.8, 6.1], "range": [3.3, 2.8, 2.4], "range_without_RPBE": [3.3, 2.8, 2.4]}}}, "in_rev-vdW-DF2": {"apart": {"MoCl4*": "Mo to 6 B and 1 Mo; Cl to 1 B (×2)", "B*": "B to 6 B and 1 Mo", "BCl*": "B to 6 B and 1 Mo"}, "along_the_path": {"before": {"eV_against_the_top_on_the_structures_mesh": -0.17, "parting_Mo1–Cl3_Å": 2.51, "forming_Cl3–B6_Å": 2.73, "bonded": "Mo to 6 B and 1 Mo; Cl to 1 B (×2); B to 4 B and 3 Mo"}, "top": {"eV_against_the_top_on_the_structures_mesh": 0.0, "parting_Mo1–Cl3_Å": 2.69, "forming_Cl3–B6_Å": 2.25, "bonded": "Mo to 6 B and 1 Mo; Cl to 1 B (×2); B to 4 B and 3 Mo"}, "after": {"eV_against_the_top_on_the_structures_mesh": -0.37, "parting_Mo1–Cl3_Å": 3.46, "forming_Cl3–B6_Å": 1.82, "bonded": "Mo to 6 B and 1 Mo; Cl to 1 B; B to 4 B and 3 Mo"}}, "at_the_top": {"bonds_to_the_slab_Å": {"Mo1–B(l)": [2.28, 2.33, 2.33, 2.35, 2.37, 2.37], "Mo1–Mo(s)": [3.17], "Cl3–B(l)": [2.28], "Cl4–B(l)": [1.86], "B6–B(l)": [1.83, 1.83, 1.84, 1.9], "B6–Mo(s)": [2.4, 2.49, 2.49]}, "own_bonds_Å": {"Mo1–Cl2": 2.34, "Mo1–Cl3": 2.69, "Mo1–Cl4": 2.6, "Mo1–Cl5": 2.34, "Cl3–B6": 2.25}, "bader_charge_e": -0.32, "bader_charges_e": {"Mo1": 1.47, "Cl2": -0.46, "Cl3": -0.36, "Cl4": -0.53, "Cl5": -0.46, "B6": 0.01}, "work_function_eV": {"the_layer_alone": 5.95, "with_it": 6.43}, "wavenumbers_cm-1": "126i 54 82 92 117 133 145 160 164 173 202 228 312 317 330 354 492 532", "structure_Å": "Mo1 0.00 0.00 3.07; Cl2 0.94 1.36 4.73; Cl3 2.16 -1.53 3.57; Cl4 -2.11 1.50 3.25; Cl5 -0.98 -1.34 4.73; B6 2.90 -2.05 1.51; Mo(s) -0.05 0.04 -0.09; B(l) 1.60 0.82 1.60; B(l) 0.21 1.82 1.58; B(l) -0.24 -1.78 1.60; B(l) -1.64 -0.80 1.58; B(l) 1.36 -0.96 1.52; B(l) -1.47 1.04 1.56; Mo(s) 1.05 -2.63 -0.05; Mo(s) 3.63 -2.57 -0.72; Mo(s) 2.83 -0.11 -0.05; B(l) 4.41 -3.12 1.41; B(l) 4.53 -1.29 1.14; B(l) 2.73 -3.84 1.14"}}, "notes": ["The equation's B* is a further atom on the whole layer, which is often bound more weakly than the layer's own, and its coverage isn't the layer's. Handing the same piece to the layer's own atoms is another step, the plain splitting."], "doubts": ["Some of these results are doubtful; see the notes after them."], "notes_on_the_results": {"doubts": ["In rev-vdW-DF2 1 of 2 starts of MoCl4* didn't stay as they were. The lowest of those became MoCl3* + Cl*, 1.50 eV above the given state, which may be short-lived.", "In rev-vdW-DF2 4 of 5 starts of MoCl4* on the clean face didn't stay as they were. The lowest of those became MoCl2* + 2 Cl*, 0.98 eV below the given state, which may be short-lived.", "On PET-MAD 63 of 64 starts of MoCl4* on the clean face broke up, so it may split as it lands. Its state is only the lowest that stayed whole."]}, "run_times": ["a search for a fragment's layers with the learned potential PET-MAD (90 atoms): 1,291 s on 16 vCPUs (AMD EPYC).", "anneals by molecular dynamics, and relaxations with a learned potential, and not DFT (90 atoms): 108 s on one shared H100.", "relaxations with a learned potential, and not DFT (90 atoms): 1 s on one shared H100.", "rev-vdW-DF2 relaxation of a slab in our DFT code, 5 runs (90 atoms): 45 to 116 s each on 16 vCPUs (AMD EPYC, Intel Xeon).", "rev-vdW-DF2 single point on a slab in our DFT code, with a search for lower electronic states, 4 runs (90 to 96 atoms): 34 to 449 s each on 16 vCPUs (AMD EPYC, Intel Xeon).", "a search for a fragment's poses with the learned potential PET-MAD (95 atoms): 1,141 s on 16 vCPUs (Intel Xeon).", "a search for a step's saddles with the learned potential PET-MAD (96 atoms): 1,885 s on 16 vCPUs (Intel Xeon).", "rev-vdW-DF2 search for a saddle and its ends in our DFT code, with the learned potential PET-MAD choosing the steps (96 atoms): 431 s on 16 vCPUs (AMD EPYC).", "r²SCAN+rVV10 single point on a slab in our DFT code, with a search for lower electronic states, 2 runs (90 to 96 atoms): 268 to 833 s each on 16 vCPUs (Intel Xeon).", "optB88-vdW single point on a slab in our DFT code, with a search for lower electronic states, 2 runs (90 to 96 atoms): 74 to 79 s each on 16 vCPUs (AMD EPYC, Intel Xeon).", "RPBE single point on a slab in our DFT code, with a search for lower electronic states, 2 runs (90 to 96 atoms): 71 to 146 s each on 16 vCPUs (Intel Xeon).", "rev-vdW-DF2 force constants of an adsorbate by finite differences in our DFT code (96 atoms): 644 s on 16 vCPUs (AMD EPYC)."]}